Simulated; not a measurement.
{"formula": "Ti4SiN2S", "space_group": "P-6m2", "property": "plasma frequency and Fermi velocity", "method": {"name": "r²SCAN", "program": "The DFT code and BoltzTraP2 26.3.1", "known_error": "In our tests on 28 metals, its plasma frequencies missed the measured ones by 13% in the median and were mostly too high, most of all in the magnets Fe and FeSn, at 1.7 and 2.6 times the measured."}, "notes": ["BoltzTraP2 interpolated the bands from 192 irreducible k-points. The sums over the Fermi surface are at 300 K, without spin–orbit coupling. The plasma frequency is Drude's, unscreened. All electrons are taken to have one mean free path λ, which isn't calculated. Correlations that make electrons heavier are left out."], "values": {"plasma_frequency_eV": 4.42, "rms_fermi_velocity_1e5_m_per_s": 4.02, "resistivity_times_mean_free_path_1e-16_ohm_m2": 11.6, "lowest_plasma_frequency_eV": 2.56, "highest_plasma_frequency_eV": 5.11, "resistivity_times_mean_free_path_along_best_axis_1e-16_ohm_m2": 8.78, "resistivity_times_mean_free_path_along_worst_axis_1e-16_ohm_m2": 32.9}, "structure": {"cell": {"a": 3.102, "c": 11.787}, "sites": [["Ti", "2g", 0, 0, 0.3546], ["Ti", "2h", "1/3", "2/3", 0.1674], ["Si", "1a", 0, 0, 0], ["N", "2i", "2/3", "1/3", 0.2609], ["S", "1d", "1/3", "2/3", 0.5]], "relaxed_in": "r²SCAN", "starting_structure": "a calculated one from the Open Quantum Materials Database"}, "ground_state": {"method": "r²SCAN", "program": "dft", "energy_above_hull_meV_per_atom": 78, "magnetic_order": "none"}, "notes_on_the_results": {"notes": ["The plasma frequency is 5.11 eV in the ab plane and 2.56 along c, with a root mean square of 4.42. On their own k-mesh, these sums have 0.57 states per eV and atom at the Fermi level.", "The resistivity times λ is 8.78 × 10⁻¹⁶ Ω m² in the ab plane and 32.9 along c, with a harmonic mean of 11.6."]}, "run_times": {"this_property": ["r²SCAN single point with band energies, 2 runs (8 atoms, 676 k-points): 14 s (bands at 81 k-points) and 20 s (bands at 192 k-points) on 4 vCPUs (AMD EPYC).", "r²SCAN single point with band energies (8 atoms, 676 k-points, bands at 320 k-points): 11 s on 16 vCPUs (AMD EPYC).", "BoltzTraP2, band interpolation and Boltzmann transport, 2 runs (8 atoms, 7 bands): 7 s (81 irreducible k-points) and 7 s (192 irreducible k-points) on 4 vCPUs (AMD EPYC).", "Together these used 6.1 vCPU-minutes."]}}